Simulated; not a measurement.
{"material": "amorphous AlSmO₃ on 4H-SiC", "family": "amorphous insulators on GaN and silicon carbide", "design": {"channel": "4H-SiC", "host": "Al", "guest": "Sm", "share": 0.5, "nitrogen": 0}, "what": "one cell of amorphous AlSmO₃", "formula": "Al21Sm21O63", "method": "Quenched from the melt with the learned potential PET-MAD, which also gave the vibrations, and relaxed with its cell in r²SCAN (our DFT code). The gap with vibrations is from one snapshot, so its difference from the gap at rest is noisy. A gap is at Γ. It passes over one filled level for every 20 anions, and up to as many empty ones that are spread over fewer than ten atoms. The optical permittivity is from r²SCAN in VASP.", "check_against_measurements": {"summary": "Barriers for holes were compared with 18 photoemission values from three groups, mostly of simple oxides on GaN. A change of insulator within one group's values was 0.63 eV off, against 1.03 eV for predicting no change, but among the metal oxides alone it was hardly better than predicting no change. Barriers for electrons failed the same check (1.6 eV off, no better than no change), and oxynitrides, the interface's own dipole and the other properties are unchecked.", "properties": {"barrier for holes": {"bar": "missed, with an error in a change of 0.63 eV, where 0.5 was allowed and predicting no change gives 1.03", "least_change_taken_as_resolved": "0.65 eV"}}, "failed": {"barrier for electrons": "an error in a change of 1.63 eV, against a bar of 0.50 and 1.60 for predicting no change"}}, "known_limit": "Against 12 measured cases on GaN and SiC, ten of this method's conduction edges were within about 0.8 eV, as often high as low. MgO's was about 3 eV too low, and that of an oxide of Al and Ti 1.5 eV too high. So a change in the barrier for electrons between insulators was no better than predicting none. Where our DFT code holds a lanthanide's 4f shell in the core, it uses pslibrary's PAW files with an added f projector. That projector was set by agreement with VASP, so a repeat in VASP isn't wholly independent.", "caveats": ["The learned potential treated Sm as Y. DFT has Sm with its 4f shell in the core, so the edges leave out any 4f levels.", "By our own rule, a cell is partly crystallised if its cations' strongest Bragg peak is over half a perfect crystal's. Glassy ones have 0.15 to 0.4 of it, and some lie between.", "The hybrid's gaps of these glasses can miss those of real films by about 2 eV either way. Silica's is 9.9 eV against a measured 8.9 (Afanas'ev and Stesmans, 2000), and MgO's barriers on GaN are 2.3 eV for holes and 0.1 for electrons, against a measured 1.2 and 2.8 (Supardan and colleagues, 2019)."], "quench_ps": 13.8, "partly_crystallised": false, "density_g_cm3": 5.416, "optical_permittivity_zz": 3.394, "gap_ev": {"r2scan": 4.072, "hse06": 5.053, "dielectric_dependent_pbe0": 6.196, "dielectric_dependent_pbe0_with_vibrations": 5.873}, "cations": {"Al": {"anions_around": 4.333, "median_bond_angstrom": 1.786}, "Sm": {"anions_around": 6.333, "median_bond_angstrom": 2.364}}, "largest_force_left_ev_angstrom": 0.028, "structure_from_learned_potential": {"lattice_angstrom": [[11.201, 0.0, 0.0], [0.0, 11.201, 0.0], [0.0, 0.0, 11.201]], "sites_fractional": [["O", 0.7096, 0.8093, 0.1275], ["Al", 0.8425, 0.8242, 0.465], ["Sm", 0.7573, 0.1431, 0.2777], ["Sm", 0.3682, 0.2446, 0.369], ["Al", 0.1476, 0.4743, 0.4605], ["Al", 0.5676, 0.6521, 0.4185], ["O", 0.4197, 0.622, 0.941], ["O", 0.6552, 0.5875, 0.3063], ["O", 0.7891, 0.155, 0.7455], ["O", 0.9825, 0.9036, 0.4367], ["O", 0.6848, 0.1554, 0.4668], ["O", 0.9547, 0.8473, 0.0576], ["Sm", 0.9286, 0.79, 0.8617], ["Sm", 0.265, 0.9353, 0.9041], ["O", 0.1186, 0.2939, 0.9647], ["Sm", 0.2688, 0.0622, 0.5906], ["Al", 0.4392, 0.6652, 0.7859], ["Sm", 0.0272, 0.1399, 0.8283], ["Al", 0.818, 0.0107, 0.6786], ["Al", 0.2319, 0.0855, 0.1711], ["O", 0.5615, 0.1933, 0.8731], ["O", 0.2574, 0.3754, 0.5221], ["O", 0.6377, 0.4759, 0.0546], ["O", 0.2381, 0.8315, 0.0731], ["O", 0.2245, 0.4475, 0.7594], ["Al", 0.4708, 0.1458, 0.7562], ["Sm", 0.5901, 0.7428, 0.9955], ["O", 0.7276, 0.3707, 0.6052], ["O", 0.9172, 0.1025, 0.9875], ["Sm", 0.7167, 0.5903, 0.7169], ["O", 0.2053, 0.4896, 0.3156], ["O", 0.5483, 0.0156, 0.6909], ["Sm", 0.5087, 0.0666, 0.1249], ["O", 0.6828, 0.1437, 0.0967], ["O", 0.416, 0.2824, 0.6888], ["Sm", 0.093, 0.3907, 0.1788], ["O", 0.4825, 0.239, 0.2182], ["Al", 0.6686, 0.3097, 0.4725], ["Sm", 0.5772, 0.4196, 0.2297], ["O", 0.8719, 0.6698, 0.495], ["O", 0.3371, 0.9971, 0.2405], ["O", 0.415, 0.53, 0.1752], ["O", 0.9348, 0.6871, 0.2306], ["Sm", 0.5831, 0.9942, 0.4866], ["Al", 0.3447, 0.5203, 0.0337], ["O", 0.4154, 0.5901, 0.4174], ["O", 0.2691, 0.7322, 0.2919], ["O", 0.2977, 0.1034, 0.0252], ["O", 0.3653, 0.6363, 0.6506], ["Al", 0.0159, 0.0339, 0.3405], ["Sm", 0.461, 0.4737, 0.5895], ["O", 0.7382, 0.3519, 0.335], ["O", 0.5368, 0.5169, 0.7666], ["O", 0.9152, 0.4485, 0.1652], ["Sm", 0.8204, 0.5198, 0.0068], ["Al", 0.8052, 0.3127, 0.7287], ["O", 0.7631, 0.9206, 0.5624], ["Al", 0.8493, 0.8191, 0.1989], ["Sm", 0.0903, 0.6998, 0.1099], ["O", 0.5598, 0.9408, 0.9389], ["O", 0.8033, 0.9299, 0.8118], ["O", 0.4152, 0.0986, 0.479], ["Al", 0.9862, 0.6512, 0.6009], ["O", 0.0889, 0.0335, 0.1901], ["O", 0.1971, 0.8876, 0.5783], ["O", 0.8817, 0.9807, 0.2263], ["O", 0.0084, 0.4109, 0.4314], ["O", 0.9628, 0.313, 0.7256], ["O", 0.1397, 0.1013, 0.436], ["O", 0.0838, 0.9537, 0.8575], ["Al", 0.2636, 0.2601, 0.0188], ["Sm", 0.8483, 0.533, 0.3391], ["Al", 0.2623, 0.3248, 0.6771], ["Sm", 0.0594, 0.4601, 0.8347], ["O", 0.0022, 0.6168, 0.9538], ["O", 0.1623, 0.2053, 0.6713], ["O", 0.9876, 0.7953, 0.6644], ["O", 0.2301, 0.2449, 0.1873], ["O", 0.93, 0.1621, 0.3664], ["O", 0.5187, 0.3563, 0.4377], ["O", 0.6081, 0.0014, 0.2831], ["O", 0.7626, 0.6743, 0.9076], ["O", 0.1927, 0.5284, 0.0751], ["Al", 0.3268, 0.5846, 0.2874], ["Al", 0.6155, 0.8426, 0.2611], ["Al", 0.5233, 0.894, 0.7894], ["Sm", 0.0129, 0.2318, 0.5266], ["O", 0.7589, 0.8171, 0.3374], ["O", 0.3366, 0.0699, 0.7793], ["O", 0.9719, 0.0471, 0.6398], ["O", 0.5832, 0.747, 0.7782], ["O", 0.6152, 0.596, 0.5531], ["O", 0.3704, 0.3691, 0.987], ["Al", 0.3346, 0.843, 0.1972], ["Al", 0.0435, 0.9155, 0.5839], ["O", 0.7617, 0.4072, 0.8488], ["O", 0.3805, 0.8223, 0.8001], ["Al", 0.9667, 0.0007, 0.092], ["Sm", 0.7218, 0.077, 0.9217], ["Sm", 0.2866, 0.7309, 0.5112], ["Sm", 0.5557, 0.3841, 0.9032], ["O", 0.1255, 0.6141, 0.5303], ["O", 0.4854, 0.8215, 0.1611], ["O", 0.534, 0.8053, 0.4046], ["O", 0.9291, 0.5707, 0.7198]]}, "structure_after_r2scan": {"lattice_angstrom": [[11.69, 0.049, -0.208], [0.049, 10.847, -0.027], [-0.208, -0.027, 11.447]], "sites_fractional": [["O", 0.7148, 0.809, 0.1346], ["Al", 0.8449, 0.8199, 0.4767], ["Sm", 0.7546, 0.1488, 0.2708], ["Sm", 0.3724, 0.2245, 0.3445], ["Al", 0.1519, 0.4818, 0.4522], ["Al", 0.5525, 0.6532, 0.4141], ["O", 0.4479, 0.5968, 0.9268], ["O", 0.6289, 0.6215, 0.2876], ["O", 0.7635, 0.1445, 0.7274], ["O", 0.9697, 0.904, 0.4344], ["O", 0.7025, 0.1591, 0.4623], ["O", 0.9525, 0.8468, 0.067], ["Sm", 0.939, 0.7786, 0.8602], ["Sm", 0.2655, 0.9189, 0.9056], ["O", 0.1301, 0.292, 0.9582], ["Sm", 0.2677, 0.0777, 0.5928], ["Al", 0.4542, 0.6554, 0.7758], ["Sm", 0.0413, 0.1426, 0.8414], ["Al", 0.824, 0.0007, 0.683], ["Al", 0.2287, 0.0533, 0.1566], ["O", 0.5412, 0.1859, 0.8813], ["O", 0.2615, 0.3858, 0.5168], ["O", 0.6447, 0.4933, 0.0534], ["O", 0.2353, 0.879, 0.1032], ["O", 0.2492, 0.4686, 0.7555], ["Al", 0.4515, 0.1394, 0.7667], ["Sm", 0.611, 0.7218, 0.9927], ["O", 0.7495, 0.3734, 0.5968], ["O", 0.9211, 0.1115, 0.996], ["Sm", 0.7209, 0.5857, 0.7016], ["O", 0.193, 0.5011, 0.3047], ["O", 0.5236, 0.0115, 0.695], ["Sm", 0.5134, 0.0569, 0.1107], ["O", 0.6802, 0.1559, 0.0907], ["O", 0.3981, 0.2687, 0.6816], ["Sm", 0.0459, 0.3268, 0.2444], ["O", 0.4865, 0.2397, 0.2038], ["Al", 0.6747, 0.3171, 0.4685], ["Sm", 0.5689, 0.4286, 0.2195], ["O", 0.8708, 0.6585, 0.5128], ["O", 0.3459, 0.0143, 0.2514], ["O", 0.3984, 0.5385, 0.1662], ["O", 0.939, 0.6908, 0.2406], ["Sm", 0.586, 0.9981, 0.49], ["Al", 0.348, 0.5307, 0.0187], ["O", 0.4134, 0.5813, 0.4057], ["O", 0.2763, 0.7402, 0.2912], ["O", 0.2966, 0.0991, 0.0244], ["O", 0.3862, 0.6482, 0.6357], ["Al", 0.0062, 0.0336, 0.341], ["Sm", 0.4564, 0.4602, 0.5762], ["O", 0.7295, 0.3692, 0.3345], ["O", 0.5448, 0.5085, 0.7474], ["O", 0.9054, 0.4359, 0.1785], ["Sm", 0.8309, 0.4896, 0.9983], ["Al", 0.7971, 0.3011, 0.7283], ["O", 0.7622, 0.9128, 0.5686], ["Al", 0.8509, 0.8208, 0.2049], ["Sm", 0.0925, 0.7012, 0.1261], ["O", 0.5755, 0.9341, 0.9353], ["O", 0.8114, 0.9255, 0.8158], ["O", 0.4095, 0.083, 0.4756], ["Al", 0.9968, 0.6566, 0.6057], ["O", 0.0845, 0.0394, 0.2007], ["O", 0.1922, 0.8921, 0.5946], ["O", 0.8836, 0.9846, 0.2296], ["O", 0.0222, 0.4064, 0.4305], ["O", 0.9468, 0.3043, 0.7442], ["O", 0.1042, 0.0793, 0.466], ["O", 0.0827, 0.9369, 0.8718], ["Al", 0.2617, 0.2606, 0.0345], ["Sm", 0.8251, 0.5604, 0.336], ["Al", 0.2583, 0.3406, 0.671], ["Sm", 0.0997, 0.4799, 0.8618], ["O", 0.9915, 0.6067, 0.9817], ["O", 0.1507, 0.2306, 0.668], ["O", 0.9838, 0.8113, 0.6483], ["O", 0.2247, 0.2335, 0.1871], ["O", 0.9429, 0.1849, 0.3425], ["O", 0.526, 0.3401, 0.4329], ["O", 0.618, 0.9965, 0.2809], ["O", 0.7694, 0.6573, 0.8986], ["O", 0.2116, 0.5893, 0.0057], ["Al", 0.3202, 0.5833, 0.2828], ["Al", 0.6215, 0.8266, 0.2637], ["Al", 0.526, 0.8869, 0.7928], ["Sm", 0.9872, 0.2395, 0.5471], ["O", 0.7677, 0.8027, 0.344], ["O", 0.3184, 0.0694, 0.7873], ["O", 0.9653, 0.0515, 0.6497], ["O", 0.5904, 0.7416, 0.7679], ["O", 0.6183, 0.5814, 0.5315], ["O", 0.3634, 0.3691, 0.9953], ["Al", 0.3493, 0.8531, 0.2112], ["Al", 0.0456, 0.9357, 0.5716], ["O", 0.7413, 0.3845, 0.8442], ["O", 0.3951, 0.8085, 0.814], ["Al", 0.9657, 0.0038, 0.0988], ["Sm", 0.7214, 0.0813, 0.9157], ["Sm", 0.2839, 0.7428, 0.5086], ["Sm", 0.5466, 0.3907, 0.9041], ["O", 0.1251, 0.6209, 0.5281], ["O", 0.4875, 0.8277, 0.1599], ["O", 0.5321, 0.8114, 0.4026], ["O", 0.9656, 0.587, 0.7373]]}, "run_times": ["r²SCAN and HSE06 on the channel's crystal in our DFT code (8 atoms): 8 s on 16 vCPUs (Intel Xeon).", "melt, quench and vibrations of the glass with PET-MAD, 6 runs (105 atoms): 2,243 to 2,611 s each on 4 vCPUs (AMD EPYC).", "r²SCAN relaxation of the glass in our DFT code, 6 runs (105 atoms): 200 to 678 s each on 16 vCPUs (AMD EPYC, Intel Xeon).", "levels of the glass in our DFT code, once with HSE06 and twice with dielectric-dependent PBE0, 6 runs (105 atoms): 163 to 250 s each on 16 vCPUs (AMD EPYC).", "melt and quench of the insulator on the channel with PET-MAD, 10 runs (280 atoms): 1,163 to 2,334 s each on 16 vCPUs (AMD EPYC).", "r²SCAN relaxation of the stack in our DFT code, 10 runs (376 atoms): 213 to 348 s each on 16 vCPUs (AMD EPYC)."]}